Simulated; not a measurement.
{"formula": "Fe2RuZnN", "space_group": "P4/mmm", "property": "altermagnetism and spin splitting", "method": {"name": "r²SCAN", "program": "dft", "known_error": "Its classing of a given order agreed with a second analysis for all 137 antiferromagnets in our tests, so it is as sure as the calculated order and structure."}, "notes": ["The remaining notes are on the crystal's structure and ground state.", "r²SCAN can give a metal moments that are too large, or that the real one lacks, and can choose the wrong order."], "values": {"is_altermagnet": false, "largest_spin_moment_within_a_sphere_μB": 2.39, "best_other_order_less_best_altermagnet_meV_per_magnetic_atom": -187}, "structure": {"cell": {"a": 3.793, "c": 4.023}, "sites": [["Fe", "2e", 0, 0.5, 0.5], ["Ru", "1a", 0, 0, 0], ["Zn", "1c", 0.5, 0.5, 0], ["N", "1b", 0, 0, 0.5]], "relaxed_in": "r²SCAN", "starting_structure": "a calculated one from the Alexandria database"}, "ground_state": {"method": "r²SCAN", "program": "dft", "energy_above_hull_meV_per_atom": 86, "magnetic_order": "antiferromagnetic"}, "notes_on_the_results": {"notes": ["In the calculated order, spins are parallel out to 3.79 Å, and opposed in all of the Fe–Fe pairs at 4.02 Å and in all at 4.84 Å. The real crystal's pattern can be another.", "It isn't an altermagnet, since a translation takes one spin's atoms to the other's, which makes the two spins' bands the same at every k-point. Of the orders that were searched, the best altermagnet lies 187 meV per Fe higher. That compares the best order of each sort on the structure and k-points of the search's rougher runs, and so leaves out what each gains by relaxing."]}}